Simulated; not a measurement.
{"material": "amorphous Ge₃₇Si₁₀S₅₃", "family": "chalcogenide glasses", "design": {"Ge": 37, "As": 0, "Sb": 0, "Si": 10, "Ga": 0, "chalcogens": {"S": 100}}, "nominal_atomic_percent": {"Ge": 37, "Si": 10, "S": 53.0}, "method": "A learned potential (a NEP fitted to r²SCAN-D3) cooled 16 melts of about 400 atoms from 1400 K at 0.5 K/ps in LAMMPS. The melts were cooled under 0.1 GPa, which was then released. The densities and neighbours are the potential's, at 300 K, over the 16 that stayed amorphous. The mean coordination counts an atom's neighbours, which lie within 1.18 times the sum of the covalent radii. The neighbours are counted in the same way. The rest are means over small cells, which the potential quenched faster. r²SCAN-D3 in the DFT code relaxed the atoms without spin, in a cell whose volume the potential had set, and HSE06 was run on the result. A gap lies between a cell's highest filled and lowest empty levels at Γ. The gap without tail states leaves about four orbitals per hundred atoms out of each band. The formation energy is from the elements' crystals, with no correction. The quench is many orders of magnitude faster than any real melt's, and the glass has no hydrogen or pores, so a deposited film may be denser or lighter. This composition may crystallise or unmix when it is really melted. In tests r²SCAN-D3 lowered the potential's resting cells by 20 to 75 meV/atom, so the potential's structures are approximate.", "check_against_measurements": {"summary": "This method's density was compared with 44 bulk chalcogenide glasses. It was 5% low on average and 12% low at worst, and a change between any two was off by 4.4% (root mean square). Between like glasses of one series it did no better than keeping the volume of an atom constant. The error follows the composition, for a reason that is unchecked. Ge–As–Se glasses with at most 25% Ge and at least 60% Se were 6 to 10% too light and GeS₂ 12%, while selenides with 33 to 40% Ge were within 2%, glasses with Ga within about 3%, and tellurides 0 to 5% too light. The number density is the same quantity over the known mean mass, so it has the same errors. No deposited film was compared, and nor was any gap, formation energy or coordination number.", "properties": {"density": {"bar": "met", "least_change_taken_as_resolved": "13%"}, "number density": {"bar": "met", "least_change_taken_as_resolved": "13%"}}}, "density_g_per_cm3": {"mean": 3.082, "standard_error": 0.01}, "atoms_per_nm3": {"mean": 39.767, "standard_error": 0.135}, "mean_coordination": {"mean": 2.877, "standard_error": 0.004}, "formation_energy_ev_per_atom": {"mean": -0.305, "standard_error": 0.004}, "r2scan_gap_ev": {"mean": 0.781, "standard_error": 0.118}, "r2scan_gap_without_tail_states_ev": {"mean": 2.041, "standard_error": 0.05}, "hse06_gap_ev": {"mean": 1.09, "standard_error": 0.152}, "hse06_gap_without_tail_states_ev": {"mean": 2.489, "standard_error": 0.055}, "each_glass_density_g_per_cm3": [3.072, 3.125, 3.079, 3.151, 3.038, 3.045, 3.053, 3.114, 3.05, 3.059, 3.15, 3.022, 3.079, 3.14, 3.048, 3.089], "neighbours": {"Ge": {"Ge": {"number": 1.402, "distance_angstrom": 2.544}, "Si": {"number": 0.003, "distance_angstrom": 2.388}, "S": {"number": 2.105, "distance_angstrom": 2.359}}, "Si": {"Ge": {"number": 0.009, "distance_angstrom": 2.388}, "Si": {"number": 0.006, "distance_angstrom": 2.604}, "S": {"number": 3.991, "distance_angstrom": 2.131}}, "S": {"Ge": {"number": 1.469, "distance_angstrom": 2.359}, "Si": {"number": 0.753, "distance_angstrom": 2.131}}}, "small_cells": {"asked": 6, "relaxed": 6, "with_hse06": 6, "whose_relaxation_ended_early": 0, "with_crystalline_order": 0}, "run_times": ["a learned potential's quench at 0.5 K/ps in LAMMPS, 4 melts to a run, 4 runs (400 atoms): 5,573 to 8,247 s each on 4 vCPUs (AMD EPYC, Intel Xeon).", "a learned potential's quench of 6 small cells in LAMMPS (81 atoms): 250 s on 4 vCPUs (AMD EPYC).", "r²SCAN-D3 relaxation, 6 runs (79 to 81 atoms): 90 to 247 s each on 16 vCPUs (AMD EPYC, Intel Xeon).", "r²SCAN-D3 single point, 6 runs (79 to 81 atoms): 7 to 16 s each on 16 vCPUs (AMD EPYC, Intel Xeon).", "HSE06 single point, 6 runs (79 to 81 atoms): 15 to 50 s each on 16 vCPUs (AMD EPYC, Intel Xeon)."]}